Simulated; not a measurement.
{"series": "Ions by the loss of OtBu from MCl2(OtBu), in the gas", "what_changes": "the central atom, M", "about": "These values are gathered from the members' own records, and the series may have further members that aren't given here. A pair of members is compared in the methods that have both. The methods disagree on it if two put it in opposite orders, each by more than any stated margin, and it's otherwise too close to tell if one is within that margin. Signs are counted likewise. A percentage is null where the mean size is within the margin. Agreement between methods doesn't show that they're right.", "quantities": [{"quantity": "the threshold at 0 K of dissociative attachment, with the electron on what is lost, in eV", "methods_and_checks": ["A threshold is the least energy that an electron has to bring for the parts at rest, with no barrier or resonance calculated, and a negative one means that the step gives out energy. Single points in PySCF, in a triple-zeta basis with diffuse functions (quadruple zeta for CCSD(T)), on ωB97X-D3(BJ) structures, with a shared spin–orbit shift and, unless the value is vertical, zero-point energy. A member may never have been made. Each ion has the lowest form that any start reached. Other isomers weren't searched for, and may lie lower. Thresholds of attachment aren't checked against measurements."], "members": [{"member": "e⁻ + ScCl2(OtBu) → ScCl2 + OtBu⁻", "note": "ωB97M-V is 0.46 eV from CCSD(T) for this value, so the main value is unsure.", "ωB97M-V": 3.34, "PBE0-D3(BJ)": 3.46, "r²SCAN-D4": 3.41, "B2GP-PLYP-D3(BJ)": 3.65, "CCSD(T)": 3.8}, {"member": "e⁻ + YCl2(OtBu) → YCl2 + OtBu⁻", "ωB97M-V": 3.41, "PBE0-D3(BJ)": 3.32, "r²SCAN-D4": 3.28, "B2GP-PLYP-D3(BJ)": 3.38, "CCSD(T)": 3.42}, {"member": "e⁻ + LaCl2(OtBu) → LaCl2 + OtBu⁻", "ωB97M-V": 3.39, "PBE0-D3(BJ)": 3.24, "r²SCAN-D4": 3.15, "B2GP-PLYP-D3(BJ)": 3.29, "CCSD(T)": 3.34}, {"member": "e⁻ + TiCl2(OtBu) → TiCl2 + OtBu⁻", "ωB97M-V": 2.81, "PBE0-D3(BJ)": 2.91, "r²SCAN-D4": 3.03, "B2GP-PLYP-D3(BJ)": 2.99}, {"member": "e⁻ + ZrCl2(OtBu) → ZrCl2 + OtBu⁻", "ωB97M-V": 3.62, "PBE0-D3(BJ)": 3.59, "r²SCAN-D4": 3.54, "B2GP-PLYP-D3(BJ)": 3.73}, {"member": "e⁻ + HfCl2(OtBu) → HfCl2 + OtBu⁻", "note": "In the reference determinant of B2GP-PLYP-D3(BJ), HfCl2 is a mixture of spins (⟨S²⟩ is 0.64, against 0.00 for a pure singlet), which makes B2GP-PLYP-D3(BJ) less sure.", "ωB97M-V": 3.47, "PBE0-D3(BJ)": 3.68, "r²SCAN-D4": 3.76, "B2GP-PLYP-D3(BJ)": 3.73}, {"member": "e⁻ + BCl2(OtBu) → BCl2 + OtBu⁻", "ωB97M-V": 4.11, "PBE0-D3(BJ)": 3.94, "r²SCAN-D4": 3.75, "B2GP-PLYP-D3(BJ)": 4.01, "CCSD(T)": 3.99}, {"member": "e⁻ + AlCl2(OtBu) → AlCl2 + OtBu⁻", "ωB97M-V": 3.21, "PBE0-D3(BJ)": 3.01, "r²SCAN-D4": 2.95, "B2GP-PLYP-D3(BJ)": 3.17, "CCSD(T)": 3.17}, {"member": "e⁻ + GaCl2(OtBu) → GaCl2 + OtBu⁻", "ωB97M-V": 1.94, "PBE0-D3(BJ)": 1.89, "r²SCAN-D4": 1.82, "B2GP-PLYP-D3(BJ)": 2.05}, {"member": "e⁻ + InCl2(OtBu) → InCl2 + OtBu⁻", "ωB97M-V": 1.27, "PBE0-D3(BJ)": 1.18, "r²SCAN-D4": 1.12, "B2GP-PLYP-D3(BJ)": 1.28}, {"member": "e⁻ + SiCl2(OtBu) → SiCl2 + OtBu⁻", "ωB97M-V": 1.18, "PBE0-D3(BJ)": 1.46, "r²SCAN-D4": 1.51, "B2GP-PLYP-D3(BJ)": 1.41, "CCSD(T)": 1.28}, {"member": "e⁻ + GeCl2(OtBu) → GeCl2 + OtBu⁻", "ωB97M-V": -0.08, "PBE0-D3(BJ)": 0.07, "r²SCAN-D4": 0.09, "B2GP-PLYP-D3(BJ)": 0.06}, {"member": "e⁻ + SnCl2(OtBu) → SnCl2 + OtBu⁻", "ωB97M-V": -0.36, "PBE0-D3(BJ)": -0.29, "r²SCAN-D4": -0.26, "B2GP-PLYP-D3(BJ)": -0.37}, {"member": "e⁻ + PCl2(OtBu) → PCl2 + OtBu⁻", "ωB97M-V": 1.95, "PBE0-D3(BJ)": 1.83, "r²SCAN-D4": 1.71, "B2GP-PLYP-D3(BJ)": 1.89, "CCSD(T)": 1.87}, {"member": "e⁻ + AsCl2(OtBu) → AsCl2 + OtBu⁻", "ωB97M-V": 1.33, "PBE0-D3(BJ)": 1.32, "r²SCAN-D4": 1.23, "B2GP-PLYP-D3(BJ)": 1.39, "CCSD(T)": 1.36}, {"member": "e⁻ + SbCl2(OtBu) → SbCl2 + OtBu⁻", "ωB97M-V": 1.32, "PBE0-D3(BJ)": 1.31, "r²SCAN-D4": 1.24, "B2GP-PLYP-D3(BJ)": 1.39, "CCSD(T)": 1.37}], "agreement": {"margin": 0.05, "all methods": {"on_each_member's_sign": {"agree": 15, "disagree": 1}, "on_each_pair's_order": {"agree": 108, "disagree": 6, "too_close_to_tell": 6}}, "PBE0-D3(BJ) against ωB97M-V": {"on_each_member's_sign": {"agree": 15, "disagree": 1}, "on_each_pair's_order": {"agree": 110, "disagree": 5, "too_close_to_tell": 5}, "mean_difference": 0.000625, "mean_absolute_difference_as_percent_of_the_mean_size": 5.0, "mean_absolute_difference_in_changes_between_members_as_percent_of_their_mean_size": 10.5}, "r²SCAN-D4 against ωB97M-V": {"on_each_member's_sign": {"agree": 15, "disagree": 1}, "on_each_pair's_order": {"agree": 108, "disagree": 6, "too_close_to_tell": 6}, "mean_difference": -0.0363, "mean_absolute_difference_as_percent_of_the_mean_size": 8.0, "mean_absolute_difference_in_changes_between_members_as_percent_of_their_mean_size": 15.4}, "B2GP-PLYP-D3(BJ) against ωB97M-V": {"on_each_member's_sign": {"agree": 15, "disagree": 1}, "on_each_pair's_order": {"agree": 110, "disagree": 2, "too_close_to_tell": 8}, "mean_difference": 0.0712, "mean_absolute_difference_as_percent_of_the_mean_size": 4.9, "mean_absolute_difference_in_changes_between_members_as_percent_of_their_mean_size": 9.6}, "CCSD(T) against ωB97M-V": {"on_each_member's_sign": {"agree": 9, "disagree": 0}, "on_each_pair's_order": {"agree": 32, "disagree": 1, "too_close_to_tell": 3}, "mean_difference": 0.04, "mean_absolute_difference_as_percent_of_the_mean_size": 4.0, "mean_absolute_difference_in_changes_between_members_as_percent_of_their_mean_size": 13.3}}}, {"quantity": "the threshold at 0 K of dissociative ionisation, in eV", "methods_and_checks": ["A threshold is the least energy that an electron has to bring for the parts at rest, with no barrier or resonance calculated, and a negative one means that the step gives out energy. Single points in PySCF, in a triple-zeta basis with diffuse functions (quadruple zeta for CCSD(T)), on ωB97X-D3(BJ) structures, with a shared spin–orbit shift and, unless the value is vertical, zero-point energy. A member may never have been made. Each ion has the lowest form that any start reached. Other isomers weren't searched for, and may lie lower. The check that follows covers only the members that are marked as within it. On 16 measured thresholds of dissociative ionisation (of halomethanes, three hydrides and three carbonyls), ωB97M-V is off by a mean of 0.25 eV (2.1%), which passes the limit of 3% that was set beforehand, as do its trends."], "members": [{"member": "e⁻ + ScCl2(OtBu) → ScCl2⁺ + OtBu + 2 e⁻", "ωB97M-V": 12.29, "PBE0-D3(BJ)": 12.14, "r²SCAN-D4": 12.06, "B2GP-PLYP-D3(BJ)": 12.49, "CCSD(T)": 12.61}, {"member": "e⁻ + YCl2(OtBu) → YCl2⁺ + OtBu + 2 e⁻", "ωB97M-V": 11.75, "PBE0-D3(BJ)": 11.55, "r²SCAN-D4": 11.51, "B2GP-PLYP-D3(BJ)": 11.83, "CCSD(T)": 11.95}, {"member": "e⁻ + LaCl2(OtBu) → LaCl2⁺ + OtBu + 2 e⁻", "ωB97M-V": 11.02, "PBE0-D3(BJ)": 10.84, "r²SCAN-D4": 10.79, "B2GP-PLYP-D3(BJ)": 11.07, "CCSD(T)": 11.16}, {"member": "e⁻ + ZrCl2(OtBu) → ZrCl2⁺ + OtBu + 2 e⁻", "ωB97M-V": 12.6, "PBE0-D3(BJ)": 12.47, "r²SCAN-D4": 12.45, "B2GP-PLYP-D3(BJ)": 12.79}, {"member": "e⁻ + HfCl2(OtBu) → HfCl2⁺ + OtBu + 2 e⁻", "ωB97M-V": 12.91, "PBE0-D3(BJ)": 12.75, "r²SCAN-D4": 12.82, "B2GP-PLYP-D3(BJ)": 13.02}, {"member": "e⁻ + BCl2(OtBu) → BCl2⁺ + OtBu + 2 e⁻", "ωB97M-V": 13.09, "PBE0-D3(BJ)": 13.04, "r²SCAN-D4": 12.94, "B2GP-PLYP-D3(BJ)": 13.14, "CCSD(T)": 13.22}, {"member": "e⁻ + AlCl2(OtBu) → AlCl2⁺ + OtBu + 2 e⁻", "ωB97M-V": 12.72, "PBE0-D3(BJ)": 12.61, "r²SCAN-D4": 12.62, "B2GP-PLYP-D3(BJ)": 12.81, "CCSD(T)": 12.88}, {"member": "e⁻ + GaCl2(OtBu) → GaCl2⁺ + OtBu + 2 e⁻", "ωB97M-V": 11.84, "PBE0-D3(BJ)": 11.73, "r²SCAN-D4": 11.8, "B2GP-PLYP-D3(BJ)": 11.98}, {"member": "e⁻ + InCl2(OtBu) → InCl2⁺ + OtBu + 2 e⁻", "ωB97M-V": 11.13, "PBE0-D3(BJ)": 10.99, "r²SCAN-D4": 11.06, "B2GP-PLYP-D3(BJ)": 11.24}, {"member": "e⁻ + SiCl2(OtBu) → SiCl2⁺ + OtBu + 2 e⁻", "ωB97M-V": 12.58, "PBE0-D3(BJ)": 12.59, "r²SCAN-D4": 12.55, "B2GP-PLYP-D3(BJ)": 12.73, "CCSD(T)": 12.8}, {"member": "e⁻ + GeCl2(OtBu) → GeCl2⁺ + OtBu + 2 e⁻", "ωB97M-V": 11.83, "PBE0-D3(BJ)": 11.76, "r²SCAN-D4": 11.79, "B2GP-PLYP-D3(BJ)": 11.97}, {"member": "e⁻ + SnCl2(OtBu) → SnCl2⁺ + OtBu + 2 e⁻", "ωB97M-V": 11.35, "PBE0-D3(BJ)": 11.22, "r²SCAN-D4": 11.27, "B2GP-PLYP-D3(BJ)": 11.43}, {"member": "e⁻ + PCl2(OtBu) → PCl2⁺ + OtBu + 2 e⁻", "ωB97M-V": 12.22, "PBE0-D3(BJ)": 12.19, "r²SCAN-D4": 12.11, "B2GP-PLYP-D3(BJ)": 12.31, "CCSD(T)": 12.35}, {"member": "e⁻ + AsCl2(OtBu) → AsCl2⁺ + OtBu + 2 e⁻", "ωB97M-V": 11.72, "PBE0-D3(BJ)": 11.65, "r²SCAN-D4": 11.6, "B2GP-PLYP-D3(BJ)": 11.82, "CCSD(T)": 11.86}, {"member": "e⁻ + SbCl2(OtBu) → SbCl2⁺ + OtBu + 2 e⁻", "ωB97M-V": 11.42, "PBE0-D3(BJ)": 11.3, "r²SCAN-D4": 11.28, "B2GP-PLYP-D3(BJ)": 11.49, "CCSD(T)": 11.54}], "agreement": {"margin": 0.05, "all methods": {"on_each_member's_sign": {"agree": 15, "disagree": 0}, "on_each_pair's_order": {"agree": 98, "disagree": 2, "too_close_to_tell": 5}}, "PBE0-D3(BJ) against ωB97M-V": {"on_each_member's_sign": {"agree": 15, "disagree": 0}, "on_each_pair's_order": {"agree": 100, "disagree": 0, "too_close_to_tell": 5}, "mean_difference": -0.109, "mean_absolute_difference_as_percent_of_the_mean_size": 0.9, "mean_absolute_difference_in_changes_between_members_as_percent_of_their_mean_size": 8.6}, "r²SCAN-D4 against ωB97M-V": {"on_each_member's_sign": {"agree": 15, "disagree": 0}, "on_each_pair's_order": {"agree": 100, "disagree": 0, "too_close_to_tell": 5}, "mean_difference": -0.121, "mean_absolute_difference_as_percent_of_the_mean_size": 1.0, "mean_absolute_difference_in_changes_between_members_as_percent_of_their_mean_size": 10.3}, "B2GP-PLYP-D3(BJ) against ωB97M-V": {"on_each_member's_sign": {"agree": 15, "disagree": 0}, "on_each_pair's_order": {"agree": 101, "disagree": 0, "too_close_to_tell": 4}, "mean_difference": 0.11, "mean_absolute_difference_as_percent_of_the_mean_size": 0.9, "mean_absolute_difference_in_changes_between_members_as_percent_of_their_mean_size": 6.8}, "CCSD(T) against ωB97M-V": {"on_each_member's_sign": {"agree": 9, "disagree": 0}, "on_each_pair's_order": {"agree": 35, "disagree": 0, "too_close_to_tell": 1}, "mean_difference": 0.173, "mean_absolute_difference_as_percent_of_the_mean_size": 1.4, "mean_absolute_difference_in_changes_between_members_as_percent_of_their_mean_size": 8.5}}}, {"quantity": "the threshold at 0 K of dissociative attachment, with the electron on what remains, in eV", "methods_and_checks": ["A threshold is the least energy that an electron has to bring for the parts at rest, with no barrier or resonance calculated, and a negative one means that the step gives out energy. Single points in PySCF, in a triple-zeta basis with diffuse functions (quadruple zeta for CCSD(T)), on ωB97X-D3(BJ) structures, with a shared spin–orbit shift and, unless the value is vertical, zero-point energy. A member may never have been made. Each ion has the lowest form that any start reached. Other isomers weren't searched for, and may lie lower. Thresholds of attachment aren't checked against measurements."], "members": [{"member": "e⁻ + ScCl2(OtBu) → ScCl2⁻ + OtBu", "note": "ωB97M-V is 0.38 eV from CCSD(T) for this value, so the main value is unsure. In the reference determinant of CCSD(T), ScCl2⁻ is a mixture of spins (⟨S²⟩ is 0.34, against 0.00 for a pure singlet), which makes CCSD(T) less sure.", "ωB97M-V": 3.55, "PBE0-D3(BJ)": 3.63, "r²SCAN-D4": 3.68, "B2GP-PLYP-D3(BJ)": 3.85, "CCSD(T)": 3.93}, {"member": "e⁻ + YCl2(OtBu) → YCl2⁻ + OtBu", "ωB97M-V": 3.6, "PBE0-D3(BJ)": 3.62, "r²SCAN-D4": 3.8, "B2GP-PLYP-D3(BJ)": 3.68, "CCSD(T)": 3.67}, {"member": "e⁻ + LaCl2(OtBu) → LaCl2⁻ + OtBu", "ωB97M-V": 3.88, "PBE0-D3(BJ)": 3.79, "r²SCAN-D4": 3.67, "B2GP-PLYP-D3(BJ)": 3.85, "CCSD(T)": 3.77}, {"member": "e⁻ + ZrCl2(OtBu) → ZrCl2⁻ + OtBu", "ωB97M-V": 3.84, "PBE0-D3(BJ)": 3.98, "r²SCAN-D4": 3.92, "B2GP-PLYP-D3(BJ)": 4.09}, {"member": "e⁻ + HfCl2(OtBu) → HfCl2⁻ + OtBu", "ωB97M-V": 3.99, "PBE0-D3(BJ)": 4.07, "r²SCAN-D4": 4.23, "B2GP-PLYP-D3(BJ)": 4.21}, {"member": "e⁻ + BCl2(OtBu) → BCl2⁻ + OtBu", "ωB97M-V": 4.46, "PBE0-D3(BJ)": 4.44, "r²SCAN-D4": 4.37, "B2GP-PLYP-D3(BJ)": 4.61, "CCSD(T)": 4.45}, {"member": "e⁻ + AlCl2(OtBu) → AlCl2⁻ + OtBu", "ωB97M-V": 2.56, "PBE0-D3(BJ)": 2.45, "r²SCAN-D4": 2.58, "B2GP-PLYP-D3(BJ)": 2.75, "CCSD(T)": 2.71}, {"member": "e⁻ + GaCl2(OtBu) → GaCl2⁻ + OtBu", "ωB97M-V": 0.6, "PBE0-D3(BJ)": 0.58, "r²SCAN-D4": 0.59, "B2GP-PLYP-D3(BJ)": 0.84}, {"member": "e⁻ + InCl2(OtBu) → InCl2⁻ + OtBu", "ωB97M-V": -0.27, "PBE0-D3(BJ)": -0.37, "r²SCAN-D4": -0.37, "B2GP-PLYP-D3(BJ)": -0.23}, {"member": "e⁻ + SiCl2(OtBu) → SiCl2⁻ + OtBu", "ωB97M-V": 1.88, "PBE0-D3(BJ)": 1.83, "r²SCAN-D4": 1.88, "B2GP-PLYP-D3(BJ)": 2.06, "CCSD(T)": 2.01}, {"member": "e⁻ + GeCl2(OtBu) → GeCl2⁻ + OtBu", "ωB97M-V": 0.28, "PBE0-D3(BJ)": 0.25, "r²SCAN-D4": 0.27, "B2GP-PLYP-D3(BJ)": 0.46}, {"member": "e⁻ + SnCl2(OtBu) → SnCl2⁻ + OtBu", "ωB97M-V": -0.19, "PBE0-D3(BJ)": -0.24, "r²SCAN-D4": -0.2, "B2GP-PLYP-D3(BJ)": -0.1}, {"member": "e⁻ + PCl2(OtBu) → PCl2⁻ + OtBu", "ωB97M-V": 2.1, "PBE0-D3(BJ)": 2.01, "r²SCAN-D4": 2.0, "B2GP-PLYP-D3(BJ)": 2.18, "CCSD(T)": 2.12}, {"member": "e⁻ + AsCl2(OtBu) → AsCl2⁻ + OtBu", "note": "The methods disagree on the spin of AsCl2⁻: the triplet is lower in r²SCAN-D4, by up to 0.04 eV. The relaxed AsCl2⁻ is taken as the singlet in every method.", "ωB97M-V": 1.35, "PBE0-D3(BJ)": 1.32, "r²SCAN-D4": 1.33, "B2GP-PLYP-D3(BJ)": 1.51, "CCSD(T)": 1.46}, {"member": "e⁻ + SbCl2(OtBu) → SbCl2⁻ + OtBu", "note": "The methods disagree on the spin of SbCl2⁻: the triplet is lower in PBE0-D3(BJ) and r²SCAN-D4, by up to 0.10 eV. The relaxed SbCl2⁻ is taken as the singlet in every method.", "ωB97M-V": 1.21, "PBE0-D3(BJ)": 1.18, "r²SCAN-D4": 1.21, "B2GP-PLYP-D3(BJ)": 1.39, "CCSD(T)": 1.37}], "agreement": {"margin": 0.05, "all methods": {"on_each_member's_sign": {"agree": 15, "disagree": 0}, "on_each_pair's_order": {"agree": 101, "disagree": 3, "too_close_to_tell": 1}}, "PBE0-D3(BJ) against ωB97M-V": {"on_each_member's_sign": {"agree": 15, "disagree": 0}, "on_each_pair's_order": {"agree": 103, "disagree": 0, "too_close_to_tell": 2}, "mean_difference": -0.02, "mean_absolute_difference_as_percent_of_the_mean_size": 2.8, "mean_absolute_difference_in_changes_between_members_as_percent_of_their_mean_size": 4.2}, "r²SCAN-D4 against ωB97M-V": {"on_each_member's_sign": {"agree": 15, "disagree": 0}, "on_each_pair's_order": {"agree": 101, "disagree": 1, "too_close_to_tell": 3}, "mean_difference": 0.008, "mean_absolute_difference_as_percent_of_the_mean_size": 3.6, "mean_absolute_difference_in_changes_between_members_as_percent_of_their_mean_size": 6.8}, "B2GP-PLYP-D3(BJ) against ωB97M-V": {"on_each_member's_sign": {"agree": 15, "disagree": 0}, "on_each_pair's_order": {"agree": 102, "disagree": 0, "too_close_to_tell": 3}, "mean_difference": 0.154, "mean_absolute_difference_as_percent_of_the_mean_size": 7.0, "mean_absolute_difference_in_changes_between_members_as_percent_of_their_mean_size": 5.2}, "CCSD(T) against ωB97M-V": {"on_each_member's_sign": {"agree": 9, "disagree": 0}, "on_each_pair's_order": {"agree": 34, "disagree": 1, "too_close_to_tell": 1}, "mean_difference": 0.1, "mean_absolute_difference_as_percent_of_the_mean_size": 4.6, "mean_absolute_difference_in_changes_between_members_as_percent_of_their_mean_size": 10.9}}}]}